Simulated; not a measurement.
{"series": "Ions by the loss of PF3 from Mo(CO)ₙ(PF3), in the gas", "what_changes": "the number of CO ligands, n", "about": "These values are gathered from the members' own records, and the series may have further members that aren't given here. A pair of members is compared in the methods that have both. The methods disagree on it if two put it in opposite orders, each by more than any stated margin, and it's otherwise too close to tell if one is within that margin. Signs are counted likewise. A percentage is null where the mean size is within the margin. Agreement between methods doesn't show that they're right.", "quantities": [{"quantity": "the threshold at 0 K of dissociative attachment, with the electron on what is lost, in eV", "methods_and_checks": ["A threshold is the least energy that an electron has to bring for the parts at rest, with no barrier or resonance calculated, and a negative one means that the step gives out energy. Single points in PySCF, in a triple-zeta basis with diffuse functions (quadruple zeta for CCSD(T)), on ωB97X-D3(BJ) structures, with a shared spin–orbit shift and, unless the value is vertical, zero-point energy. A member may never have been made. Each ion has the lowest form that any start reached. Other isomers weren't searched for, and may lie lower. Thresholds of attachment aren't checked against measurements."], "members": [{"member": "e⁻ + Mo(PF3) → Mo + PF3⁻", "note": "The septet of Mo(PF3) lies too close to its quintet to be sure of its spin.", "ωB97M-V": 0.41, "PBE0-D3(BJ)": 0.38, "r²SCAN-D4": 0.35, "B2GP-PLYP-D3(BJ)": 0.61, "CCSD(T)": 0.52}, {"member": "e⁻ + Mo(CO)(PF3) → Mo(CO) + PF3⁻", "note": "The singlet of Mo(CO)(PF3) lies too close to its triplet to be sure of its spin.", "ωB97M-V": 1.82, "PBE0-D3(BJ)": 1.77, "r²SCAN-D4": 1.8, "B2GP-PLYP-D3(BJ)": 2.29, "CCSD(T)": 2.04}, {"member": "e⁻ + Mo(CO)2(PF3) → Mo(CO)2 + PF3⁻", "note": "The singlet of Mo(CO)2 lies too close to its triplet to be sure of its spin.", "ωB97M-V": 2.68, "PBE0-D3(BJ)": 2.7, "r²SCAN-D4": 2.7, "B2GP-PLYP-D3(BJ)": 3.03}, {"member": "e⁻ + Mo(CO)3(PF3) → Mo(CO)3 + PF3⁻", "ωB97M-V": 1.77, "PBE0-D3(BJ)": 1.7, "r²SCAN-D4": 1.65, "B2GP-PLYP-D3(BJ)": 1.9}, {"member": "e⁻ + Mo(CO)4(PF3) → Mo(CO)4 + PF3⁻", "ωB97M-V": 1.85, "PBE0-D3(BJ)": 1.76, "r²SCAN-D4": 1.69, "B2GP-PLYP-D3(BJ)": 1.99}, {"member": "e⁻ + Mo(CO)5(PF3) → Mo(CO)5 + PF3⁻", "ωB97M-V": 1.96, "PBE0-D3(BJ)": 1.86, "r²SCAN-D4": 1.76, "B2GP-PLYP-D3(BJ)": 2.12}], "agreement": {"margin": 0.05, "all methods": {"on_each_member's_sign": {"agree": 6, "disagree": 0}, "on_each_pair's_order": {"agree": 11, "disagree": 1, "too_close_to_tell": 3}}, "PBE0-D3(BJ) against ωB97M-V": {"on_each_member's_sign": {"agree": 6, "disagree": 0}, "on_each_pair's_order": {"agree": 13, "disagree": 0, "too_close_to_tell": 2}, "mean_difference": -0.0533, "mean_absolute_difference_as_percent_of_the_mean_size": 3.4, "mean_absolute_difference_in_changes_between_members_as_percent_of_their_mean_size": 6.7}, "r²SCAN-D4 against ωB97M-V": {"on_each_member's_sign": {"agree": 6, "disagree": 0}, "on_each_pair's_order": {"agree": 11, "disagree": 0, "too_close_to_tell": 4}, "mean_difference": -0.09, "mean_absolute_difference_as_percent_of_the_mean_size": 5.5, "mean_absolute_difference_in_changes_between_members_as_percent_of_their_mean_size": 13.2}, "B2GP-PLYP-D3(BJ) against ωB97M-V": {"on_each_member's_sign": {"agree": 6, "disagree": 0}, "on_each_pair's_order": {"agree": 12, "disagree": 1, "too_close_to_tell": 2}, "mean_difference": 0.242, "mean_absolute_difference_as_percent_of_the_mean_size": 13.8, "mean_absolute_difference_in_changes_between_members_as_percent_of_their_mean_size": 19.8}, "CCSD(T) against ωB97M-V": {"on_each_member's_sign": {"agree": 2, "disagree": 0}, "on_each_pair's_order": {"agree": 1, "disagree": 0}, "mean_difference": 0.165, "mean_absolute_difference_as_percent_of_the_mean_size": 14.8, "mean_absolute_difference_in_changes_between_members_as_percent_of_their_mean_size": 7.8}}}, {"quantity": "the threshold at 0 K of dissociative ionisation, in eV", "methods_and_checks": ["A threshold is the least energy that an electron has to bring for the parts at rest, with no barrier or resonance calculated, and a negative one means that the step gives out energy. Single points in PySCF, in a triple-zeta basis with diffuse functions (quadruple zeta for CCSD(T)), on ωB97X-D3(BJ) structures, with a shared spin–orbit shift and, unless the value is vertical, zero-point energy. A member may never have been made. Each ion has the lowest form that any start reached. Other isomers weren't searched for, and may lie lower. The check that follows covers only the members that are marked as within it. On 16 measured thresholds of dissociative ionisation (of halomethanes, three hydrides and three carbonyls), ωB97M-V is off by a mean of 0.25 eV (2.1%), which passes the limit of 3% that was set beforehand, as do its trends."], "members": [{"member": "e⁻ + Mo(PF3) → Mo⁺ + PF3 + 2 e⁻", "note": "The septet of Mo(PF3) lies too close to its quintet to be sure of its spin.", "ωB97M-V": 6.96, "PBE0-D3(BJ)": 7.37, "r²SCAN-D4": 7.66, "B2GP-PLYP-D3(BJ)": 7.24, "CCSD(T)": 7.16}, {"member": "e⁻ + Mo(CO)(PF3) → Mo(CO)⁺ + PF3 + 2 e⁻", "note": "CCSD(T) is unsure, since its triples move it by 0.76 eV for this value. The singlet of Mo(CO)(PF3) lies too close to its triplet to be sure of its spin.", "ωB97M-V": 7.58, "PBE0-D3(BJ)": 8.03, "r²SCAN-D4": 8.27, "B2GP-PLYP-D3(BJ)": 8.17, "CCSD(T)": 7.88}, {"member": "e⁻ + Mo(CO)2(PF3) → Mo(CO)2⁺ + PF3 + 2 e⁻", "note": "ωB97M-V lies 0.63 eV outside the other functionals' range for this value, so the main value is unsure. In smaller compounds of transition metals where it did so, CCSD(T) usually lay towards the others.", "ωB97M-V": 8.94, "PBE0-D3(BJ)": 9.57, "r²SCAN-D4": 9.85, "B2GP-PLYP-D3(BJ)": 9.81}, {"member": "e⁻ + Mo(CO)3(PF3) → Mo(CO)3⁺ + PF3 + 2 e⁻", "note": "ωB97M-V lies 0.45 eV outside the other functionals' range for this value, so the main value is unsure. In smaller compounds of transition metals where it did so, CCSD(T) usually lay towards the others.", "ωB97M-V": 9.12, "PBE0-D3(BJ)": 9.57, "r²SCAN-D4": 9.68, "B2GP-PLYP-D3(BJ)": 9.81}, {"member": "e⁻ + Mo(CO)5(PF3) → Mo(CO)5⁺ + PF3 + 2 e⁻", "note": "ωB97M-V lies 0.50 eV outside the other functionals' range for this value, so the main value is unsure. In smaller compounds of transition metals where it did so, CCSD(T) usually lay towards the others.", "ωB97M-V": 9.45, "PBE0-D3(BJ)": 9.95, "r²SCAN-D4": 10.08, "B2GP-PLYP-D3(BJ)": 10.19}], "agreement": {"margin": 0.05, "all methods": {"on_each_member's_sign": {"agree": 5, "disagree": 0}, "on_each_pair's_order": {"agree": 9, "disagree": 1}}, "PBE0-D3(BJ) against ωB97M-V": {"on_each_member's_sign": {"agree": 5, "disagree": 0}, "on_each_pair's_order": {"agree": 9, "disagree": 0, "too_close_to_tell": 1}, "mean_difference": 0.488, "mean_absolute_difference_as_percent_of_the_mean_size": 5.8, "mean_absolute_difference_in_changes_between_members_as_percent_of_their_mean_size": 7.5}, "r²SCAN-D4 against ωB97M-V": {"on_each_member's_sign": {"agree": 5, "disagree": 0}, "on_each_pair's_order": {"agree": 9, "disagree": 1}, "mean_difference": 0.698, "mean_absolute_difference_as_percent_of_the_mean_size": 8.3, "mean_absolute_difference_in_changes_between_members_as_percent_of_their_mean_size": 11.8}, "B2GP-PLYP-D3(BJ) against ωB97M-V": {"on_each_member's_sign": {"agree": 5, "disagree": 0}, "on_each_pair's_order": {"agree": 9, "disagree": 0, "too_close_to_tell": 1}, "mean_difference": 0.634, "mean_absolute_difference_as_percent_of_the_mean_size": 7.5, "mean_absolute_difference_in_changes_between_members_as_percent_of_their_mean_size": 20.4}, "CCSD(T) against ωB97M-V": {"on_each_member's_sign": {"agree": 2, "disagree": 0}, "on_each_pair's_order": {"agree": 1, "disagree": 0}, "mean_difference": 0.25, "mean_absolute_difference_as_percent_of_the_mean_size": 3.4, "mean_absolute_difference_in_changes_between_members_as_percent_of_their_mean_size": 16.1}}}, {"quantity": "the threshold at 0 K of dissociative attachment, with the electron on what remains, in eV", "methods_and_checks": ["A threshold is the least energy that an electron has to bring for the parts at rest, with no barrier or resonance calculated, and a negative one means that the step gives out energy. Single points in PySCF, in a triple-zeta basis with diffuse functions (quadruple zeta for CCSD(T)), on ωB97X-D3(BJ) structures, with a shared spin–orbit shift and, unless the value is vertical, zero-point energy. A member may never have been made. Each ion has the lowest form that any start reached. Other isomers weren't searched for, and may lie lower. Thresholds of attachment aren't checked against measurements."], "members": [{"member": "e⁻ + Mo(PF3) → Mo⁻ + PF3", "note": "The septet of Mo(PF3) lies too close to its quintet to be sure of its spin.", "ωB97M-V": -0.57, "PBE0-D3(BJ)": -0.17, "r²SCAN-D4": -0.14, "B2GP-PLYP-D3(BJ)": -0.3, "CCSD(T)": -0.63}, {"member": "e⁻ + Mo(CO)(PF3) → Mo(CO)⁻ + PF3", "note": "The methods disagree on the spin of Mo(CO)⁻: the doublet is lower in B2GP-PLYP-D3(BJ), by up to 0.11 eV. The relaxed Mo(CO)⁻ is taken as the quartet in every method. The singlet of Mo(CO)(PF3) lies too close to its triplet to be sure of its spin. Its own record has more doubts.", "ωB97M-V": 0.58, "PBE0-D3(BJ)": 0.82, "r²SCAN-D4": 0.88, "B2GP-PLYP-D3(BJ)": 1.17, "CCSD(T)": 0.57}, {"member": "e⁻ + Mo(CO)2(PF3) → Mo(CO)2⁻ + PF3", "ωB97M-V": 1.22, "PBE0-D3(BJ)": 1.22, "r²SCAN-D4": 1.14, "B2GP-PLYP-D3(BJ)": 1.34}, {"member": "e⁻ + Mo(CO)3(PF3) → Mo(CO)3⁻ + PF3", "ωB97M-V": 0.33, "PBE0-D3(BJ)": 0.22, "r²SCAN-D4": 0.12, "B2GP-PLYP-D3(BJ)": 0.22}, {"member": "e⁻ + Mo(CO)5(PF3) → Mo(CO)5⁻ + PF3", "ωB97M-V": -0.18, "PBE0-D3(BJ)": -0.35, "r²SCAN-D4": -0.55, "B2GP-PLYP-D3(BJ)": -0.18}], "agreement": {"margin": 0.05, "all methods": {"on_each_member's_sign": {"agree": 5, "disagree": 0}, "on_each_pair's_order": {"agree": 9, "disagree": 1}}, "PBE0-D3(BJ) against ωB97M-V": {"on_each_member's_sign": {"agree": 5, "disagree": 0}, "on_each_pair's_order": {"agree": 9, "disagree": 1}, "mean_difference": 0.072, "mean_absolute_difference_as_percent_of_the_mean_size": 31.9, "mean_absolute_difference_in_changes_between_members_as_percent_of_their_mean_size": 34.3}, "r²SCAN-D4 against ωB97M-V": {"on_each_member's_sign": {"agree": 5, "disagree": 0}, "on_each_pair's_order": {"agree": 9, "disagree": 1}, "mean_difference": 0.014, "mean_absolute_difference_as_percent_of_the_mean_size": 48.3, "mean_absolute_difference_in_changes_between_members_as_percent_of_their_mean_size": 48.6}, "B2GP-PLYP-D3(BJ) against ωB97M-V": {"on_each_member's_sign": {"agree": 5, "disagree": 0}, "on_each_pair's_order": {"agree": 10, "disagree": 0}, "mean_difference": 0.174, "mean_absolute_difference_as_percent_of_the_mean_size": 37.8, "mean_absolute_difference_in_changes_between_members_as_percent_of_their_mean_size": 38.5}, "CCSD(T) against ωB97M-V": {"on_each_member's_sign": {"agree": 2, "disagree": 0}, "on_each_pair's_order": {"agree": 1, "disagree": 0}, "mean_difference": -0.035, "mean_absolute_difference_as_percent_of_the_mean_size": 6.1, "mean_absolute_difference_in_changes_between_members_as_percent_of_their_mean_size": 4.3}}}]}